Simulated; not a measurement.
{"series": "A film of wurtzite AlN (0001), 10 cation planes thick, at the polar bulk's lattice, between two like electrodes", "what_changes": "both electrodes", "about": "These values are gathered from the members' own records, and the series may have further members that aren't given here. A pair of members is compared in the methods that have both. The methods disagree on it if two put it in opposite orders, each by more than any stated margin, and it's otherwise too close to tell if one is within that margin. Signs are counted likewise. A percentage is null where the mean size is within the margin. Agreement between methods doesn't show that they're right.", "quantities": [{"quantity": "the electron barrier at the top electrode, with the polarisation pointing towards it, with HSE06's band edges, in eV", "methods_and_checks": ["Each is a shorted, periodic stack at 0 K, relaxed in r²SCAN+rVV10 in VASP from one domain, with interfaces that the learned potential PET-MAD proposed. The other methods are single points on that structure. The electrodes are strained onto the film, by amounts and in cells that can differ between members. An alloy is one ordered arrangement. A stack with an electrode of pure Fe, Co or Ni has collinear spin, and any other has no spin, even if it's magnetic. A barrier is the distance from the Fermi level to the film's band edge, extrapolated to its outermost cations along the straight line of the electrostatic potential at its middle's atoms, whose slope is the field. In a polar (001) fluorite that line is fitted with a tail from each face, which falls to 31% a plane, so its field is the one that the middle would have without the faces' distortions. The values with HSE06's edges are r²SCAN+rVV10's, moved by HSE06's shift of the edge in the film's bulk, so for one bulk their changes are r²SCAN+rVV10's own. These ideal interfaces miss our marks against measured ones, which are rough, oxidised and full of defects. Our 52 barriers with HSE06's edges are a mean of 0.6 eV (28%) off, counting three that we couldn't calculate as wholly wrong, and their changes between electrodes 0.47 eV (94%), with 71% of signs right. In GaN the Fermi level always came out too near the valence band, by up to 1.2 eV. In our own tests, HSE06 in the whole stack differed from its edges alone by a mean of 0.15 eV, and by up to 0.7 (25%). An electrode twice as thick moved two stacks' barriers by up to 0.07 eV (3%), and Quantum ESPRESSO matched VASP's PBEsol barriers to a mean of 0.01 eV (under 1%). Faces of nearly the same energy can have very different barriers, and the search can miss a lower one. Between HfO₂, Hf₀.₅Zr₀.₅O₂ and ZrO₂ on one electrode, beyond the usual shift between those films, 30% of the barriers differed by over 0.25 eV (14% of their mean), and the worst by 2.5 eV, which can reverse the change on switching. So such a difference may come from the face that was found, and not from the film or electrode."], "members": [{"member": "Al(111)", "note": "Its cell has 58 Å², with an electrode strained by up to 3%. It has doubts on a distorted electrode.", "HSE06's edges on r²SCAN+rVV10's line-up": 2.43}, {"member": "Mo(110)", "note": "Its cell has 42 Å², with an electrode strained by up to 1%. It has doubts on the k-mesh.", "HSE06's edges on r²SCAN+rVV10's line-up": 3.02}, {"member": "Pt(111)", "note": "Its cell has 25 Å², with an electrode strained by up to 3%. It has doubts on a distorted electrode.", "HSE06's edges on r²SCAN+rVV10's line-up": 3.61}, {"member": "Ru(0001)", "note": "Its cell has 25 Å², with an electrode strained by up to 1%. It has doubts on the k-mesh.", "HSE06's edges on r²SCAN+rVV10's line-up": 3.3}, {"member": "Ti-ended TiN(111)", "note": "Its cell has 8 Å², with an electrode strained by up to 4%. The film is reconstructed at the face that the polarisation points towards, which can move a barrier by several tenths of an eV. It has doubts on spin.", "HSE06's edges on r²SCAN+rVV10's line-up": 2.61}, {"member": "W(110)", "note": "Its cell has 42 Å², with an electrode strained by up to 2%. It has doubts on the k-mesh.", "HSE06's edges on r²SCAN+rVV10's line-up": 3.07}]}, {"quantity": "the electron barrier at the top electrode, with the polarisation pointing towards it, in eV", "methods_and_checks": ["Each is a shorted, periodic stack at 0 K, relaxed in r²SCAN+rVV10 in VASP from one domain, with interfaces that the learned potential PET-MAD proposed. The other methods are single points on that structure. The electrodes are strained onto the film, by amounts and in cells that can differ between members. An alloy is one ordered arrangement. A stack with an electrode of pure Fe, Co or Ni has collinear spin, and any other has no spin, even if it's magnetic. A barrier is the distance from the Fermi level to the film's band edge, extrapolated to its outermost cations along the straight line of the electrostatic potential at its middle's atoms, whose slope is the field. In a polar (001) fluorite that line is fitted with a tail from each face, which falls to 31% a plane, so its field is the one that the middle would have without the faces' distortions. These ideal interfaces miss our marks against measured ones, which are rough, oxidised and full of defects. Our 52 barriers with HSE06's edges are a mean of 0.6 eV (28%) off, counting three that we couldn't calculate as wholly wrong, and their changes between electrodes 0.47 eV (94%), with 71% of signs right. In GaN the Fermi level always came out too near the valence band, by up to 1.2 eV. In our own tests, HSE06 in the whole stack differed from its edges alone by a mean of 0.15 eV, and by up to 0.7 (25%). An electrode twice as thick moved two stacks' barriers by up to 0.07 eV (3%), and Quantum ESPRESSO matched VASP's PBEsol barriers to a mean of 0.01 eV (under 1%). Faces of nearly the same energy can have very different barriers, and the search can miss a lower one. Between HfO₂, Hf₀.₅Zr₀.₅O₂ and ZrO₂ on one electrode, beyond the usual shift between those films, 30% of the barriers differed by over 0.25 eV (14% of their mean), and the worst by 2.5 eV, which can reverse the change on switching. So such a difference may come from the face that was found, and not from the film or electrode."], "members": [{"member": "Al(111)", "note": "Its cell has 58 Å², with an electrode strained by up to 3%. It has doubts on a distorted electrode.", "r²SCAN+rVV10": 2.33, "PBEsol": 1.88, "LDA": 1.95, "RPBE": 1.98, "TASK": 3.12}, {"member": "Mo(110)", "note": "Its cell has 42 Å², with an electrode strained by up to 1%. It has doubts on the k-mesh.", "r²SCAN+rVV10": 2.92, "PBEsol": 2.45, "LDA": 2.54, "RPBE": 2.54, "TASK": 3.71}, {"member": "Pt(111)", "note": "Its cell has 25 Å², with an electrode strained by up to 3%. It has doubts on a distorted electrode.", "r²SCAN+rVV10": 3.51, "PBEsol": 2.99, "LDA": 3.07, "RPBE": 3.06, "TASK": 4.43}, {"member": "Ru(0001)", "note": "Its cell has 25 Å², with an electrode strained by up to 1%. It has doubts on the k-mesh.", "r²SCAN+rVV10": 3.2, "PBEsol": 2.71, "LDA": 2.8, "RPBE": 2.8, "TASK": 4.03}, {"member": "Ti-ended TiN(111)", "note": "Its cell has 8 Å², with an electrode strained by up to 4%. The film is reconstructed at the face that the polarisation points towards, which can move a barrier by several tenths of an eV. It has doubts on spin.", "r²SCAN+rVV10": 2.52, "PBEsol": 2.12, "LDA": 2.21, "RPBE": 2.2, "TASK": 3.29}, {"member": "W(110)", "note": "Its cell has 42 Å², with an electrode strained by up to 2%. It has doubts on the k-mesh.", "r²SCAN+rVV10": 2.98, "PBEsol": 2.5, "LDA": 2.58, "RPBE": 2.59, "TASK": 3.77}], "agreement": {"margin": 0.05, "all methods": {"on_each_member's_sign": {"agree": 6, "disagree": 0}, "on_each_pair's_order": {"agree": 14, "disagree": 0, "too_close_to_tell": 1}}, "PBEsol against r²SCAN+rVV10": {"on_each_member's_sign": {"agree": 6, "disagree": 0}, "on_each_pair's_order": {"agree": 14, "disagree": 0, "too_close_to_tell": 1}, "mean_difference": -0.468, "mean_absolute_difference_as_percent_of_the_mean_size": 16.1, "mean_absolute_difference_in_changes_between_members_as_percent_of_their_mean_size": 9.1}, "LDA against r²SCAN+rVV10": {"on_each_member's_sign": {"agree": 6, "disagree": 0}, "on_each_pair's_order": {"agree": 14, "disagree": 0, "too_close_to_tell": 1}, "mean_difference": -0.385, "mean_absolute_difference_as_percent_of_the_mean_size": 13.2, "mean_absolute_difference_in_changes_between_members_as_percent_of_their_mean_size": 9.1}, "RPBE against r²SCAN+rVV10": {"on_each_member's_sign": {"agree": 6, "disagree": 0}, "on_each_pair's_order": {"agree": 14, "disagree": 0, "too_close_to_tell": 1}, "mean_difference": -0.382, "mean_absolute_difference_as_percent_of_the_mean_size": 13.1, "mean_absolute_difference_in_changes_between_members_as_percent_of_their_mean_size": 10.1}, "TASK against r²SCAN+rVV10": {"on_each_member's_sign": {"agree": 6, "disagree": 0}, "on_each_pair's_order": {"agree": 15, "disagree": 0}, "mean_difference": 0.815, "mean_absolute_difference_as_percent_of_the_mean_size": 28.0, "mean_absolute_difference_in_changes_between_members_as_percent_of_their_mean_size": 10.9}}}, {"quantity": "the electron barrier at the top electrode, with the polarisation pointing away from it, with HSE06's band edges, in eV", "methods_and_checks": ["Each is a shorted, periodic stack at 0 K, relaxed in r²SCAN+rVV10 in VASP from one domain, with interfaces that the learned potential PET-MAD proposed. The other methods are single points on that structure. The electrodes are strained onto the film, by amounts and in cells that can differ between members. An alloy is one ordered arrangement. A stack with an electrode of pure Fe, Co or Ni has collinear spin, and any other has no spin, even if it's magnetic. A barrier is the distance from the Fermi level to the film's band edge, extrapolated to its outermost cations along the straight line of the electrostatic potential at its middle's atoms, whose slope is the field. In a polar (001) fluorite that line is fitted with a tail from each face, which falls to 31% a plane, so its field is the one that the middle would have without the faces' distortions. The values with HSE06's edges are r²SCAN+rVV10's, moved by HSE06's shift of the edge in the film's bulk, so for one bulk their changes are r²SCAN+rVV10's own. These ideal interfaces miss our marks against measured ones, which are rough, oxidised and full of defects. Our 52 barriers with HSE06's edges are a mean of 0.6 eV (28%) off, counting three that we couldn't calculate as wholly wrong, and their changes between electrodes 0.47 eV (94%), with 71% of signs right. In GaN the Fermi level always came out too near the valence band, by up to 1.2 eV. In our own tests, HSE06 in the whole stack differed from its edges alone by a mean of 0.15 eV, and by up to 0.7 (25%). An electrode twice as thick moved two stacks' barriers by up to 0.07 eV (3%), and Quantum ESPRESSO matched VASP's PBEsol barriers to a mean of 0.01 eV (under 1%). Faces of nearly the same energy can have very different barriers, and the search can miss a lower one. Between HfO₂, Hf₀.₅Zr₀.₅O₂ and ZrO₂ on one electrode, beyond the usual shift between those films, 30% of the barriers differed by over 0.25 eV (14% of their mean), and the worst by 2.5 eV, which can reverse the change on switching. So such a difference may come from the face that was found, and not from the film or electrode."], "members": [{"member": "Al(111)", "note": "Its cell has 58 Å², with an electrode strained by up to 3%. It has doubts on a distorted electrode.", "HSE06's edges on r²SCAN+rVV10's line-up": 2.34}, {"member": "Mo(110)", "note": "Its cell has 42 Å², with an electrode strained by up to 1%. It has doubts on the k-mesh.", "HSE06's edges on r²SCAN+rVV10's line-up": 2.37}, {"member": "Pt(111)", "note": "Its cell has 25 Å², with an electrode strained by up to 3%. It has doubts on a distorted electrode.", "HSE06's edges on r²SCAN+rVV10's line-up": 3.57}, {"member": "Ru(0001)", "note": "Its cell has 25 Å², with an electrode strained by up to 1%. It has doubts on the k-mesh.", "HSE06's edges on r²SCAN+rVV10's line-up": 3.12}, {"member": "Ti-ended TiN(111)", "note": "Its cell has 8 Å², with an electrode strained by up to 4%. The film is reconstructed at the face that the polarisation points towards, which can move a barrier by several tenths of an eV. It has doubts on spin.", "HSE06's edges on r²SCAN+rVV10's line-up": 2.2}, {"member": "W(110)", "note": "Its cell has 42 Å², with an electrode strained by up to 2%. It has doubts on the k-mesh.", "HSE06's edges on r²SCAN+rVV10's line-up": 2.19}]}, {"quantity": "the electron barrier at the top electrode, with the polarisation pointing away from it, in eV", "methods_and_checks": ["Each is a shorted, periodic stack at 0 K, relaxed in r²SCAN+rVV10 in VASP from one domain, with interfaces that the learned potential PET-MAD proposed. The other methods are single points on that structure. The electrodes are strained onto the film, by amounts and in cells that can differ between members. An alloy is one ordered arrangement. A stack with an electrode of pure Fe, Co or Ni has collinear spin, and any other has no spin, even if it's magnetic. A barrier is the distance from the Fermi level to the film's band edge, extrapolated to its outermost cations along the straight line of the electrostatic potential at its middle's atoms, whose slope is the field. In a polar (001) fluorite that line is fitted with a tail from each face, which falls to 31% a plane, so its field is the one that the middle would have without the faces' distortions. These ideal interfaces miss our marks against measured ones, which are rough, oxidised and full of defects. Our 52 barriers with HSE06's edges are a mean of 0.6 eV (28%) off, counting three that we couldn't calculate as wholly wrong, and their changes between electrodes 0.47 eV (94%), with 71% of signs right. In GaN the Fermi level always came out too near the valence band, by up to 1.2 eV. In our own tests, HSE06 in the whole stack differed from its edges alone by a mean of 0.15 eV, and by up to 0.7 (25%). An electrode twice as thick moved two stacks' barriers by up to 0.07 eV (3%), and Quantum ESPRESSO matched VASP's PBEsol barriers to a mean of 0.01 eV (under 1%). Faces of nearly the same energy can have very different barriers, and the search can miss a lower one. Between HfO₂, Hf₀.₅Zr₀.₅O₂ and ZrO₂ on one electrode, beyond the usual shift between those films, 30% of the barriers differed by over 0.25 eV (14% of their mean), and the worst by 2.5 eV, which can reverse the change on switching. So such a difference may come from the face that was found, and not from the film or electrode."], "members": [{"member": "Al(111)", "note": "Its cell has 58 Å², with an electrode strained by up to 3%. It has doubts on a distorted electrode.", "r²SCAN+rVV10": 2.25, "PBEsol": 1.81, "LDA": 1.9, "RPBE": 1.91, "TASK": 2.98}, {"member": "Mo(110)", "note": "Its cell has 42 Å², with an electrode strained by up to 1%. It has doubts on the k-mesh.", "r²SCAN+rVV10": 2.28, "PBEsol": 1.85, "LDA": 1.95, "RPBE": 1.92, "TASK": 3.02}, {"member": "Pt(111)", "note": "Its cell has 25 Å², with an electrode strained by up to 3%. It has doubts on a distorted electrode.", "r²SCAN+rVV10": 3.48, "PBEsol": 2.96, "LDA": 3.08, "RPBE": 3.03, "TASK": 4.37}, {"member": "Ru(0001)", "note": "Its cell has 25 Å², with an electrode strained by up to 1%. It has doubts on the k-mesh.", "r²SCAN+rVV10": 3.03, "PBEsol": 2.52, "LDA": 2.62, "RPBE": 2.6, "TASK": 3.88}, {"member": "Ti-ended TiN(111)", "note": "Its cell has 8 Å², with an electrode strained by up to 4%. The film is reconstructed at the face that the polarisation points towards, which can move a barrier by several tenths of an eV. It has doubts on spin.", "r²SCAN+rVV10": 2.11, "PBEsol": 1.81, "LDA": 1.92, "RPBE": 1.83, "TASK": 2.71}, {"member": "W(110)", "note": "Its cell has 42 Å², with an electrode strained by up to 2%. It has doubts on the k-mesh.", "r²SCAN+rVV10": 2.1, "PBEsol": 1.68, "LDA": 1.77, "RPBE": 1.73, "TASK": 2.85}], "agreement": {"margin": 0.05, "all methods": {"on_each_member's_sign": {"agree": 6, "disagree": 0}, "on_each_pair's_order": {"agree": 11, "disagree": 1, "too_close_to_tell": 3}}, "PBEsol against r²SCAN+rVV10": {"on_each_member's_sign": {"agree": 6, "disagree": 0}, "on_each_pair's_order": {"agree": 11, "disagree": 0, "too_close_to_tell": 4}, "mean_difference": -0.437, "mean_absolute_difference_as_percent_of_the_mean_size": 17.2, "mean_absolute_difference_in_changes_between_members_as_percent_of_their_mean_size": 14.2}, "LDA against r²SCAN+rVV10": {"on_each_member's_sign": {"agree": 6, "disagree": 0}, "on_each_pair's_order": {"agree": 11, "disagree": 0, "too_close_to_tell": 4}, "mean_difference": -0.335, "mean_absolute_difference_as_percent_of_the_mean_size": 13.2, "mean_absolute_difference_in_changes_between_members_as_percent_of_their_mean_size": 13.7}, "RPBE against r²SCAN+rVV10": {"on_each_member's_sign": {"agree": 6, "disagree": 0}, "on_each_pair's_order": {"agree": 13, "disagree": 0, "too_close_to_tell": 2}, "mean_difference": -0.372, "mean_absolute_difference_as_percent_of_the_mean_size": 14.6, "mean_absolute_difference_in_changes_between_members_as_percent_of_their_mean_size": 11.7}, "TASK against r²SCAN+rVV10": {"on_each_member's_sign": {"agree": 6, "disagree": 0}, "on_each_pair's_order": {"agree": 13, "disagree": 0, "too_close_to_tell": 2}, "mean_difference": 0.76, "mean_absolute_difference_as_percent_of_the_mean_size": 29.9, "mean_absolute_difference_in_changes_between_members_as_percent_of_their_mean_size": 18.8}}}, {"quantity": "the upward polarisation in the film's middle, as a share of the bulk's at the same strain, after relaxing from the upward state", "methods_and_checks": ["Each is a shorted, periodic stack at 0 K, relaxed in r²SCAN+rVV10 in VASP from one domain, with interfaces that the learned potential PET-MAD proposed. The other methods are single points on that structure. The electrodes are strained onto the film, by amounts and in cells that can differ between members. An alloy is one ordered arrangement. A stack with an electrode of pure Fe, Co or Ni has collinear spin, and any other has no spin, even if it's magnetic. The barriers' changes on switching also miss our mark. Eight are a mean of 0.7 eV (130%) from measured ones, which is worse than guessing no change. SrRuO₃'s screening length on BaTiO₃ is 2.1 and 3.4 times two measured ones. An electrode twice as thick moved two stacks' changes by 0.05 eV (14 and 10%). Faces of nearly the same energy can have very different barriers, and the search can miss a lower one. Between HfO₂, Hf₀.₅Zr₀.₅O₂ and ZrO₂ on one electrode, beyond the usual shift between those films, 30% of the barriers differed by over 0.25 eV (14% of their mean), and the worst by 2.5 eV, which can reverse the change on switching. So such a difference may come from the face that was found, and not from the film or electrode."], "members": [{"member": "Al(111)", "note": "Its cell has 58 Å², with an electrode strained by up to 3%. It has doubts on a distorted electrode.", "r²SCAN+rVV10": 1.0}, {"member": "Mo(110)", "note": "Its cell has 42 Å², with an electrode strained by up to 1%. It has doubts on the k-mesh.", "r²SCAN+rVV10": 1.01}, {"member": "Pt(111)", "note": "Its cell has 25 Å², with an electrode strained by up to 3%. It has doubts on a distorted electrode.", "r²SCAN+rVV10": 1.0}, {"member": "Ru(0001)", "note": "Its cell has 25 Å², with an electrode strained by up to 1%. It has doubts on the k-mesh.", "r²SCAN+rVV10": 1.0}, {"member": "Ti-ended TiN(111)", "note": "Its cell has 8 Å², with an electrode strained by up to 4%. The film is reconstructed at the face that the polarisation points towards, which can move a barrier by several tenths of an eV. It has doubts on spin.", "r²SCAN+rVV10": 1.01}, {"member": "W(110)", "note": "Its cell has 42 Å², with an electrode strained by up to 2%. It has doubts on the k-mesh.", "r²SCAN+rVV10": 1.01}]}, {"quantity": "the top electrode's electron barrier with the polarisation pointing away from it, less that with it pointing towards it, in eV", "methods_and_checks": ["Each is a shorted, periodic stack at 0 K, relaxed in r²SCAN+rVV10 in VASP from one domain, with interfaces that the learned potential PET-MAD proposed. The other methods are single points on that structure. The electrodes are strained onto the film, by amounts and in cells that can differ between members. An alloy is one ordered arrangement. A stack with an electrode of pure Fe, Co or Ni has collinear spin, and any other has no spin, even if it's magnetic. A barrier is the distance from the Fermi level to the film's band edge, extrapolated to its outermost cations along the straight line of the electrostatic potential at its middle's atoms, whose slope is the field. In a polar (001) fluorite that line is fitted with a tail from each face, which falls to 31% a plane, so its field is the one that the middle would have without the faces' distortions. A cubic electrode on a perovskite starts from one registry in both polarities, and otherwise each polarity has its own lowest interfaces. A change in their bonding can outweigh the imperfect screening, and reverse the sign. The barriers' changes on switching also miss our mark. Eight are a mean of 0.7 eV (130%) from measured ones, which is worse than guessing no change. SrRuO₃'s screening length on BaTiO₃ is 2.1 and 3.4 times two measured ones. An electrode twice as thick moved two stacks' changes by 0.05 eV (14 and 10%). Faces of nearly the same energy can have very different barriers, and the search can miss a lower one. Between HfO₂, Hf₀.₅Zr₀.₅O₂ and ZrO₂ on one electrode, beyond the usual shift between those films, 30% of the barriers differed by over 0.25 eV (14% of their mean), and the worst by 2.5 eV, which can reverse the change on switching. So such a difference may come from the face that was found, and not from the film or electrode."], "members": [{"member": "Al(111)", "note": "Its cell has 58 Å², with an electrode strained by up to 3%. It has doubts on a distorted electrode.", "r²SCAN+rVV10": -0.09, "PBEsol": -0.07, "LDA": -0.06, "RPBE": -0.07, "TASK": -0.14}, {"member": "Mo(110)", "note": "Its cell has 42 Å², with an electrode strained by up to 1%. It has doubts on the k-mesh.", "r²SCAN+rVV10": -0.65, "PBEsol": -0.6, "LDA": -0.59, "RPBE": -0.62, "TASK": -0.69}, {"member": "Pt(111)", "note": "Its cell has 25 Å², with an electrode strained by up to 3%. It has doubts on a distorted electrode.", "r²SCAN+rVV10": -0.04, "PBEsol": -0.02, "LDA": 0.01, "RPBE": -0.03, "TASK": -0.06}, {"member": "Ru(0001)", "note": "Its cell has 25 Å², with an electrode strained by up to 1%. It has doubts on the k-mesh.", "r²SCAN+rVV10": -0.18, "PBEsol": -0.19, "LDA": -0.18, "RPBE": -0.2, "TASK": -0.15}, {"member": "Ti-ended TiN(111)", "note": "Its cell has 8 Å², with an electrode strained by up to 4%. The film is reconstructed at the face that the polarisation points towards, which can move a barrier by several tenths of an eV. It has doubts on spin.", "r²SCAN+rVV10": -0.41, "PBEsol": -0.31, "LDA": -0.29, "RPBE": -0.37, "TASK": -0.57}, {"member": "W(110)", "note": "Its cell has 42 Å², with an electrode strained by up to 2%. It has doubts on the k-mesh.", "r²SCAN+rVV10": -0.88, "PBEsol": -0.82, "LDA": -0.81, "RPBE": -0.86, "TASK": -0.92}], "agreement": {"margin": 0.05, "all methods": {"on_each_member's_sign": {"agree": 5, "disagree": 0, "too_close_to_tell": 1}, "on_each_pair's_order": {"agree": 13, "disagree": 0, "too_close_to_tell": 2}}, "PBEsol against r²SCAN+rVV10": {"on_each_member's_sign": {"agree": 5, "disagree": 0, "too_close_to_tell": 1}, "on_each_pair's_order": {"agree": 14, "disagree": 0, "too_close_to_tell": 1}, "mean_difference": 0.04, "mean_absolute_difference_as_percent_of_the_mean_size": 11.6, "mean_absolute_difference_in_changes_between_members_as_percent_of_their_mean_size": 11.5}, "LDA against r²SCAN+rVV10": {"on_each_member's_sign": {"agree": 5, "disagree": 0, "too_close_to_tell": 1}, "on_each_pair's_order": {"agree": 14, "disagree": 0, "too_close_to_tell": 1}, "mean_difference": 0.055, "mean_absolute_difference_as_percent_of_the_mean_size": 14.7, "mean_absolute_difference_in_changes_between_members_as_percent_of_their_mean_size": 11.9}, "RPBE against r²SCAN+rVV10": {"on_each_member's_sign": {"agree": 5, "disagree": 0, "too_close_to_tell": 1}, "on_each_pair's_order": {"agree": 14, "disagree": 0, "too_close_to_tell": 1}, "mean_difference": 0.0167, "mean_absolute_difference_as_percent_of_the_mean_size": 6.2, "mean_absolute_difference_in_changes_between_members_as_percent_of_their_mean_size": 5.9}, "TASK against r²SCAN+rVV10": {"on_each_member's_sign": {"agree": 5, "disagree": 0, "too_close_to_tell": 1}, "on_each_pair's_order": {"agree": 13, "disagree": 0, "too_close_to_tell": 2}, "mean_difference": -0.0467, "mean_absolute_difference_as_percent_of_the_mean_size": 15.1, "mean_absolute_difference_in_changes_between_members_as_percent_of_their_mean_size": 17.0}}}, {"quantity": "the top electrode's effective screening length, in Å", "methods_and_checks": ["Each is a shorted, periodic stack at 0 K, relaxed in r²SCAN+rVV10 in VASP from one domain, with interfaces that the learned potential PET-MAD proposed. The other methods are single points on that structure. The electrodes are strained onto the film, by amounts and in cells that can differ between members. An alloy is one ordered arrangement. A stack with an electrode of pure Fe, Co or Ni has collinear spin, and any other has no spin, even if it's magnetic. A barrier is the distance from the Fermi level to the film's band edge, extrapolated to its outermost cations along the straight line of the electrostatic potential at its middle's atoms, whose slope is the field. In a polar (001) fluorite that line is fitted with a tail from each face, which falls to 31% a plane, so its field is the one that the middle would have without the faces' distortions. The effective screening length is ε₀ times the barrier's change on switching, over the displacement field's. A cubic electrode on a perovskite starts from one registry in both polarities, and otherwise each polarity has its own lowest interfaces. A change in their bonding can outweigh the imperfect screening, and reverse the sign. The barriers' changes on switching also miss our mark. Eight are a mean of 0.7 eV (130%) from measured ones, which is worse than guessing no change. SrRuO₃'s screening length on BaTiO₃ is 2.1 and 3.4 times two measured ones. An electrode twice as thick moved two stacks' changes by 0.05 eV (14 and 10%). Faces of nearly the same energy can have very different barriers, and the search can miss a lower one. Between HfO₂, Hf₀.₅Zr₀.₅O₂ and ZrO₂ on one electrode, beyond the usual shift between those films, 30% of the barriers differed by over 0.25 eV (14% of their mean), and the worst by 2.5 eV, which can reverse the change on switching. So such a difference may come from the face that was found, and not from the film or electrode."], "members": [{"member": "Al(111)", "note": "Its cell has 58 Å², with an electrode strained by up to 3%. It has doubts on a distorted electrode.", "r²SCAN+rVV10": -0.003}, {"member": "Mo(110)", "note": "Its cell has 42 Å², with an electrode strained by up to 1%. It has doubts on the k-mesh.", "r²SCAN+rVV10": -0.021}, {"member": "Pt(111)", "note": "Its cell has 25 Å², with an electrode strained by up to 3%. It has doubts on a distorted electrode.", "r²SCAN+rVV10": -0.001}, {"member": "Ru(0001)", "note": "Its cell has 25 Å², with an electrode strained by up to 1%. It has doubts on the k-mesh.", "r²SCAN+rVV10": -0.006}, {"member": "Ti-ended TiN(111)", "note": "Its cell has 8 Å², with an electrode strained by up to 4%. The film is reconstructed at the face that the polarisation points towards, which can move a barrier by several tenths of an eV. It has doubts on spin.", "r²SCAN+rVV10": -0.013}, {"member": "W(110)", "note": "Its cell has 42 Å², with an electrode strained by up to 2%. It has doubts on the k-mesh.", "r²SCAN+rVV10": -0.028}]}, {"quantity": "the field along the polarisation, in MV/cm", "methods_and_checks": ["Each is a shorted, periodic stack at 0 K, relaxed in r²SCAN+rVV10 in VASP from one domain, with interfaces that the learned potential PET-MAD proposed. The other methods are single points on that structure. The electrodes are strained onto the film, by amounts and in cells that can differ between members. An alloy is one ordered arrangement. A stack with an electrode of pure Fe, Co or Ni has collinear spin, and any other has no spin, even if it's magnetic. A barrier is the distance from the Fermi level to the film's band edge, extrapolated to its outermost cations along the straight line of the electrostatic potential at its middle's atoms, whose slope is the field. In a polar (001) fluorite that line is fitted with a tail from each face, which falls to 31% a plane, so its field is the one that the middle would have without the faces' distortions. A cubic electrode on a perovskite starts from one registry in both polarities, and otherwise each polarity has its own lowest interfaces. A change in their bonding can outweigh the imperfect screening, and reverse the sign. The barriers' changes on switching also miss our mark. Eight are a mean of 0.7 eV (130%) from measured ones, which is worse than guessing no change. SrRuO₃'s screening length on BaTiO₃ is 2.1 and 3.4 times two measured ones. An electrode twice as thick moved two stacks' changes by 0.05 eV (14 and 10%). Faces of nearly the same energy can have very different barriers, and the search can miss a lower one. Between HfO₂, Hf₀.₅Zr₀.₅O₂ and ZrO₂ on one electrode, beyond the usual shift between those films, 30% of the barriers differed by over 0.25 eV (14% of their mean), and the worst by 2.5 eV, which can reverse the change on switching. So such a difference may come from the face that was found, and not from the film or electrode."], "members": [{"member": "Al(111)", "note": "Its cell has 58 Å², with an electrode strained by up to 3%. It has doubts on a distorted electrode.", "r²SCAN+rVV10": 0.38, "PBEsol": 0.31, "LDA": 0.26, "RPBE": 0.33, "TASK": 0.63}, {"member": "Mo(110)", "note": "Its cell has 42 Å², with an electrode strained by up to 1%. It has doubts on the k-mesh.", "r²SCAN+rVV10": 2.89, "PBEsol": 2.69, "LDA": 2.62, "RPBE": 2.76, "TASK": 3.09}, {"member": "Pt(111)", "note": "Its cell has 25 Å², with an electrode strained by up to 3%. It has doubts on a distorted electrode.", "r²SCAN+rVV10": 0.17, "PBEsol": 0.11, "LDA": -0.02, "RPBE": 0.13, "TASK": 0.25}, {"member": "Ru(0001)", "note": "Its cell has 25 Å², with an electrode strained by up to 1%. It has doubts on the k-mesh.", "r²SCAN+rVV10": 0.78, "PBEsol": 0.85, "LDA": 0.82, "RPBE": 0.88, "TASK": 0.67}, {"member": "Ti-ended TiN(111)", "note": "Its cell has 8 Å², with an electrode strained by up to 4%. The film is reconstructed at the face that the polarisation points towards, which can move a barrier by several tenths of an eV. It has doubts on spin.", "r²SCAN+rVV10": 1.83, "PBEsol": 1.39, "LDA": 1.31, "RPBE": 1.64, "TASK": 2.55}, {"member": "W(110)", "note": "Its cell has 42 Å², with an electrode strained by up to 2%. It has doubts on the k-mesh.", "r²SCAN+rVV10": 3.92, "PBEsol": 3.65, "LDA": 3.63, "RPBE": 3.84, "TASK": 4.08}], "agreement": {"margin": 0.3, "all methods": {"on_each_member's_sign": {"agree": 4, "disagree": 0, "too_close_to_tell": 2}, "on_each_pair's_order": {"agree": 13, "disagree": 0, "too_close_to_tell": 2}}, "PBEsol against r²SCAN+rVV10": {"on_each_member's_sign": {"agree": 5, "disagree": 0, "too_close_to_tell": 1}, "on_each_pair's_order": {"agree": 14, "disagree": 0, "too_close_to_tell": 1}, "mean_difference": -0.162, "mean_absolute_difference_as_percent_of_the_mean_size": 11.1, "mean_absolute_difference_in_changes_between_members_as_percent_of_their_mean_size": 12.1}, "LDA against r²SCAN+rVV10": {"on_each_member's_sign": {"agree": 4, "disagree": 0, "too_close_to_tell": 2}, "on_each_pair's_order": {"agree": 14, "disagree": 0, "too_close_to_tell": 1}, "mean_difference": -0.225, "mean_absolute_difference_as_percent_of_the_mean_size": 14.3, "mean_absolute_difference_in_changes_between_members_as_percent_of_their_mean_size": 12.4}, "RPBE against r²SCAN+rVV10": {"on_each_member's_sign": {"agree": 5, "disagree": 0, "too_close_to_tell": 1}, "on_each_pair's_order": {"agree": 14, "disagree": 0, "too_close_to_tell": 1}, "mean_difference": -0.065, "mean_absolute_difference_as_percent_of_the_mean_size": 5.9, "mean_absolute_difference_in_changes_between_members_as_percent_of_their_mean_size": 6.4}, "TASK against r²SCAN+rVV10": {"on_each_member's_sign": {"agree": 5, "disagree": 0, "too_close_to_tell": 1}, "on_each_pair's_order": {"agree": 13, "disagree": 0, "too_close_to_tell": 2}, "mean_difference": 0.217, "mean_absolute_difference_as_percent_of_the_mean_size": 15.2, "mean_absolute_difference_in_changes_between_members_as_percent_of_their_mean_size": 17.2}}}]}